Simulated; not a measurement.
{"formula": "Cu2In2Te3S", "space_group": "C2", "property": "Seebeck coefficient against doping and temperature", "of": {"carriers": "holes"}, "method": {"name": "Boltzmann equation at a constant relaxation time, on HSE06's bands with spin–orbit coupling, as our own script fitted them to its levels and r²SCAN's", "program": "The DFT code and BoltzTraP2 26.3.1", "known_error": "In our tests on 16 doped crystals with gaps under 1 eV in r²SCAN, it missed 66 measured coefficients by 20 μV/K in the median, and nine in ten by under 70."}, "notes": ["BoltzTraP2 interpolated the bands from 366 k-points that symmetry leaves distinct, and misses further points near the edges by about 3 meV.", "Each mass is that of one parabolic band with as many holes and the same conductivity or Seebeck coefficient.", "The values without an axis are for grains of all orientations side by side. In so low a symmetry the axes are the conductivity's principal ones, which are found anew at each doping and temperature.", "While one sign of carrier conducts, the coefficient depends on how the relaxation time changes with energy, and not on its length. The second set of values has scattering in proportion to the density of states, which in doped crystals missed measurements by more, nearly always falling short, and sometimes had the wrong sign.", "Doping only moves the Fermi level in the static crystal's bands, which is crude at 10²¹ per cm³. Phonon drag and polarons are left out, and whether the crystal can be so doped or so heated isn't calculated.", "The remaining notes are on the crystal's structure and ground state.", "r²SCAN+rVV10 puts Cu's and Ag's filled d levels too high, so such a compound's gap is typically 0.6 to 1.1 eV too narrow, and can close.", "With spin–orbit coupling a gap in r²SCAN+rVV10 is usually too narrow, so it needn't be nearer the real one than the gap without."], "caution": "Some of these results are doubtful; see the notes after them.", "values": {"net_doping_per_cm3": [1e+18, 1e+19, 1e+20, 1e+21], "seebeck_coefficient_microvolt_per_K": {"300 K": [397, 220, 106, 39], "600 K": [544, 351, 184, 74], "900 K": [575, 428, 244, 106]}, "seebeck_coefficient_with_scattering_by_density_of_states_microvolt_per_K": {"300 K": [301, 121, 45, 14], "600 K": [427, 237, 95, 27], "900 K": [107, 308, 145, 41]}, "seebeck_coefficient_by_axis_microvolt_per_K": {"best conducting": {"300 K": [387, 209, 98, 37], "600 K": [530, 337, 175, 71], "900 K": [569, 416, 236, 102]}, "second": {"300 K": [398, 222, 109, 38], "600 K": [547, 354, 188, 74], "900 K": [575, 430, 247, 104]}, "third": {"300 K": [423, 247, 116, 41], "600 K": [566, 372, 196, 80], "900 K": [586, 443, 256, 113]}}, "conductivity_over_relaxation_time_1e18_per_ohm_m_s": {"300 K": [0.061, 0.57, 4.6, 37], "600 K": [0.049, 0.48, 4.4, 36], "900 K": [0.045, 0.43, 4.1, 35]}, "conductivity_over_relaxation_time_by_axis_1e18_per_ohm_m_s": {"best conducting": {"300 K": [0.093, 0.84, 6.0, 44], "600 K": [0.066, 0.65, 5.6, 43], "900 K": [0.058, 0.55, 5.1, 41]}, "second": {"300 K": [0.058, 0.54, 4.5, 38], "600 K": [0.047, 0.46, 4.3, 37], "900 K": [0.045, 0.42, 4.1, 35]}, "third": {"300 K": [0.033, 0.32, 3.3, 30], "600 K": [0.032, 0.32, 3.2, 30], "900 K": [0.033, 0.31, 3.1, 29]}}, "undoped_seebeck_coefficient_microvolt_per_K": {"600 K": -461, "900 K": -308}, "undoped_seebeck_coefficient_with_scattering_by_density_of_states_microvolt_per_K": {"600 K": -720, "900 K": -480}, "undoped_seebeck_coefficient_by_axis_microvolt_per_K": {"best conducting": {"600 K": -412, "900 K": -289}, "second": {"600 K": -486, "900 K": -322}, "third": {"600 K": -504, "900 K": -320}}, "undoped_conductivity_over_relaxation_time_1e18_per_ohm_m_s": {"600 K": 0.00069, "900 K": 0.021}, "undoped_conductivity_over_relaxation_time_by_axis_1e18_per_ohm_m_s": {"best conducting": {"600 K": 0.00081, "900 K": 0.024}, "second": {"600 K": 0.00072, "900 K": 0.021}, "third": {"600 K": 0.00053, "900 K": 0.016}}, "undoped_carriers_of_each_sign_per_cm3": {"600 K": 2700000000000000.0, "900 K": 9.4e+16}, "fermi_level_below_the_valence_band_top_eV": {"300 K": [-0.05, 0.02, 0.12, 0.37], "600 K": [-0.18, -0.06, 0.09, 0.36], "900 K": [-0.34, -0.16, 0.04, 0.34]}, "conductivity_mass_in_electron_masses": {"300 K": [0.46, 0.49, 0.61, 0.76], "600 K": [0.58, 0.59, 0.64, 0.77], "900 K": [0.65, 0.66, 0.69, 0.8]}, "seebeck_mass_in_electron_masses": {"300 K": [0.47, 0.53, 0.83, 1.3], "600 K": [0.74, 0.76, 0.9, 1.3], "900 K": [0.92, 0.93, 1.0, 1.3]}, "highest_power_factor_over_relaxation_time_1e10_W_per_m_K2_s": {"300 K": 5.5, "600 K": 20, "900 K": 39}, "doping_at_that_power_factor_per_cm3": {"300 K": 9e+20, "600 K": 1e+21, "900 K": 1e+21}, "seebeck_coefficient_at_that_power_factor_microvolt_per_K": {"300 K": 41, "600 K": 76, "900 K": 108}, "with_a_coefficient_of_at_least_100_microvolt_per_K": {"highest_power_factor_over_relaxation_time_1e10_W_per_m_K2_s": {"300 K": 5.2, "600 K": 19}, "doping_at_that_power_factor_per_cm3": {"300 K": 1e+20, "600 K": 5e+20}, "seebeck_coefficient_at_that_power_factor_microvolt_per_K": {"300 K": 101, "600 K": 101}}, "gap_of_these_bands_eV": 0.85}, "structure": {"cell": {"a": 13.473, "b": 6.014, "c": 6.04, "beta": 116.6}, "sites": [["Cu", "4c", 0.1131, 0, 0.8351], ["In", "4c", 0.1203, 0.4564, 0.3844], ["Te", "2a", 0, 0.759, 0], ["Te", "4c", 0.2492, 0.7257, 0.7884], ["S", "2b", 0, 0.2036, 0.5]], "relaxed_in": "r²SCAN+rVV10", "starting_structure": "a calculated one from the Open Quantum Materials Database"}, "ground_state": {"method": "r²SCAN+rVV10", "program": "dft", "energy_above_hull_meV_per_atom": 20, "magnetic_order": "none"}, "notes_on_the_results": {"notes": ["The bands are r²SCAN's, corrected by a fit to HSE06's own levels at 39 k-points. Near the edges the fit misses a point that is left out of it by about 8 meV, on average.", "The bands have a gap of 0.85 eV, against a gap of 0.33 eV in r²SCAN with spin–orbit coupling. HSE06 was made self-consistent on a thin k-mesh, which can widen a narrow gap by about 0.05 eV.", "Within 0.3 eV of their top, the valence bands have maxima at a point near k = (0.03, 0, −0.03) (one valley, with one spin). Here k is in the reciprocal axes of the conventional cell. Valleys with a barrier of under 15 meV between them count as one. Where the coupling parts the spins, a valley that is named for a point may lie beside it.", "The undoped crystal's own electrons and holes change the coefficient by 10 μV/K or more up to 10¹⁸ per cm³ at 900 K, and the second set's often at heavier doping and lower temperature too. Those values hang on the gap, and on giving electrons and holes the same relaxation time.", "The undoped values hang on the gap, and the coefficient above all on the assumption that electrons and holes have the same relaxation time. At 600 and 900 K they hold only for a perfect crystal, since a real one's defects can outnumber so few carriers. At 300 K the gap is too wide for the sums to give them.", "The highest power factor is sought among the dopings of 10¹⁷ to 10²¹ per cm³ that give the coefficient the carriers' own sign, and leave the Fermi level within 0.5 eV of the gap. At 300 and 600 K its coefficient is under 100 μV/K in size, so the carriers' own conduction of heat would leave a poor thermoelectric."]}, "run_times": {"this_property": ["r²SCAN single point, 2 runs (8 atoms): 14 s (50 k-points) and 20 s (200 k-points) on 4 vCPUs.", "r²SCAN single point with band energies, 2 runs (8 atoms, 96 k-points): 17 s (bands at 5 k-points) and 40 s (bands at 194 k-points) on 4 vCPUs.", "r²SCAN+SOC single point with band energies, 10 runs (8 atoms, 96 k-points): from 17 s (bands at 7 k-points) to 43 s (bands at 76 k-points) on 16 vCPUs (AMD EPYC), summing to 5.1 min.", "Gaussian-process model of a hybrid's correction to the bands, 3 runs: 1 to 3 s each on 4 vCPUs (AMD EPYC), summing to 6 s.", "HSE06+SOC single point with band energies, 2 runs (8 atoms, 16 k-points, light settings): 3.4 min (bands at 14 k-points) and 7.7 min (bands at 18 k-points) on 16 vCPUs (AMD EPYC).", "BoltzTraP2, band interpolation and Boltzmann transport (8 atoms, 10 bands, 366 irreducible k-points): 18 s on 4 vCPUs (AMD EPYC).", "BoltzTraP2, band interpolation and search for valleys (8 atoms, 10 bands, 366 irreducible k-points): 13 s on 4 vCPUs (AMD EPYC).", "Together these used 4.5 vCPU-hours."]}}